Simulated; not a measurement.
{"formula": "Zn3Sn2O7", "space_group": "Cmc2_1", "property": "phonon spectrum", "method": {"name": "harmonic phonons by finite displacements in r²SCAN", "program": "The DFT code for the forces and phonopy 4.13 for the interpolation, with our own scripts for the force constants and sums", "known_error": "In our tests of r²SCAN on insulators without moments, the highest optical frequency at Γ, without any longitudinal shift, was typically 1.3% from the measured one (91 crystals) and the entropy at 298 K 1.2% (62), with nine in ten within about 6 and 4%, but one soft polar mode was 30% too low."}, "notes": ["The force constants are from frozen waves at 6 distinct wavevectors, on a superlattice that is at least 10 Å across.", "The LO–TO splitting is from Born charges and ε∞ found by perturbation theory with r²SCAN.", "The optical frequencies at Γ are without the shift of the longitudinal modes.", "The sums over the modes are given whether or not the crystal survives to each temperature, and leave out anharmonicity and thermal expansion.", "An instability between the calculated wavevectors could be missed, as could a weak one to a uniform strain.", "The Debye temperature is that of a Debye spectrum with the same mean frequency, and can lie far from the usual one, which rests on the sound waves.", "The dispersion's lines are in the reciprocal axes of the conventional cell, and run from Γ up to the wave that doubles the primitive cell. A point with * is interpolated, which is least sure for the lowest branches, and can make a real mode imaginary. At ζ = 0 the longitudinal modes have their shift for that direction.", "Wavevectors q are in the reciprocal axes of the conventional cell.", "The values leave out spin–orbit coupling.", "The remaining notes are on the crystal's structure and ground state.", "The gap of an oxide of Zn, Cd, In or tetravalent Sn in r²SCAN is often half the real one."], "structure": {"cell": {"a": 18.785, "b": 5.327, "c": 5.312}, "sites": [["Zn", "4a", 0, 0.2465, 0], ["Zn", "8b", 0.2045, 0.2764, 0.0667], ["Sn", "8b", 0.1038, 0.2473, 0.5294], ["O", "4a", 0, 0.1204, 0.6242], ["O", "8b", 0.0745, 0.4185, 0.2014], ["O", "8b", 0.1358, 0.0826, 0.8558], ["O", "8b", 0.2056, 0.3692, 0.4386]], "relaxed_in": "r²SCAN", "starting_structure": "a calculated one from the Alexandria database"}, "values": {"has_imaginary_modes": false, "highest_frequency_cm-1": 710, "optical_frequencies_at_gamma_cm-1": [27, 86, 96, 107, 116, 121, 124, 133, 135, 145, 147, 148, 163, 164, 164, 170, 175, 179, 187, 193, 194, 204, 211, 219, 230, 243, 250, 262, 266, 283, 283, 286, 289, 298, 303, 304, 347, 380, 386, 405, 421, 429, 436, 440, 446, 448, 457, 470, 484, 486, 489, 499, 501, 520, 530, 532, 552, 556, 561, 575, 578, 611, 612, 618, 624, 653, 666, 690, 691], "highest_longitudinal_frequency_at_gamma_cm-1": 710, "frequencies_at_zone_boundary_cm-1": {"q = (1, 0, 0)": [51, 54, 58, 64, 92, 100, 103, 114, 116, 126, 129, 132, 138, 145, 148, 158, 167, 173, 174, 175, 184, 185, 190, 201, 209, 210, 228, 234, 240, 260, 260, 273, 278, 286, 288, 293, 294, 302, 306, 345, 382, 390, 399, 426, 428, 436, 442, 446, 454, 481, 481, 487, 495, 503, 511, 517, 521, 532, 539, 545, 563, 566, 580, 607, 609, 616, 631, 640, 655, 666, 689, 692], "q = (0, 0, 1/2)": [60, 60, 81, 81, 103, 103, 106, 106, 123, 123, 124, 124, 138, 138, 143, 143, 168, 168, 174, 174, 199, 199, 208, 208, 220, 220, 237, 237, 245, 245, 252, 252, 256, 256, 298, 298, 305, 305, 378, 378, 403, 403, 408, 408, 434, 434, 445, 445, 456, 456, 470, 470, 488, 488, 495, 495, 541, 541, 557, 557, 560, 560, 581, 581, 606, 606, 621, 621, 683, 683, 696, 696], "q = (1, 0, 1/2)": [76, 76, 89, 89, 94, 94, 110, 110, 116, 116, 117, 117, 137, 137, 146, 146, 174, 174, 183, 183, 203, 203, 211, 211, 218, 218, 226, 226, 236, 236, 240, 240, 271, 271, 296, 296, 307, 307, 378, 378, 404, 404, 408, 408, 433, 433, 439, 439, 458, 458, 467, 467, 503, 503, 512, 512, 528, 528, 536, 536, 572, 572, 578, 578, 609, 609, 620, 620, 684, 684, 695, 695], "q = (1/2, 1/2, 0)": [77, 86, 88, 93, 94, 98, 106, 107, 110, 117, 126, 130, 136, 138, 139, 144, 169, 172, 177, 181, 195, 195, 204, 207, 213, 215, 224, 226, 234, 236, 243, 249, 260, 272, 279, 285, 289, 300, 364, 369, 370, 413, 426, 428, 430, 432, 446, 451, 464, 467, 468, 476, 488, 490, 505, 518, 520, 547, 549, 553, 567, 567, 582, 584, 590, 594, 599, 602, 685, 697, 701, 702], "q = (1/2, 1/2, 1/2)": [86, 86, 99, 99, 105, 105, 108, 108, 121, 121, 128, 128, 133, 133, 136, 136, 147, 147, 151, 151, 178, 178, 198, 198, 218, 218, 224, 224, 241, 241, 270, 270, 275, 275, 310, 310, 326, 326, 370, 370, 398, 398, 401, 401, 439, 439, 444, 444, 464, 464, 472, 472, 486, 486, 506, 506, 530, 530, 554, 554, 570, 570, 574, 574, 619, 619, 631, 631, 674, 674, 680, 680]}, "dispersion_cm-1": {"(ζ, 0, 0)": {"ζ = 0": [0, 0, 0, 80, 86, 96, 107, 116, 124, 133, 135, 136, 145, 147, 148, 163, 165, 167, 170, 177, 179, 187, 194, 204, 211, 219, 220, 230, 245, 250, 266, 269, 283, 283, 286, 289, 299, 303, 304, 347, 380, 386, 405, 421, 436, 440, 446, 448, 457, 470, 484, 485, 486, 499, 501, 520, 530, 532, 552, 552, 556, 561, 578, 610, 611, 618, 621, 643, 653, 666, 690, 691], "ζ = 1/2*": [28, 31, 54, 73, 86, 89, 111, 113, 120, 131, 136, 138, 142, 142, 154, 155, 163, 169, 173, 173, 186, 187, 195, 198, 211, 215, 224, 232, 242, 255, 266, 270, 280, 285, 286, 292, 297, 302, 305, 346, 381, 387, 402, 424, 434, 436, 443, 446, 455, 478, 480, 488, 489, 499, 510, 515, 525, 535, 542, 549, 561, 564, 579, 608, 610, 616, 627, 642, 654, 666, 689, 692], "ζ = 1": [51, 54, 58, 64, 92, 100, 103, 114, 116, 126, 129, 132, 138, 145, 148, 158, 167, 173, 174, 175, 184, 185, 190, 201, 209, 210, 228, 234, 240, 260, 260, 273, 278, 286, 288, 293, 294, 302, 306, 345, 382, 390, 399, 426, 428, 436, 442, 446, 454, 481, 481, 487, 495, 503, 511, 517, 521, 532, 539, 545, 563, 566, 580, 607, 609, 616, 631, 640, 655, 666, 689, 692]}, "(0, ζ, 0)": {"ζ = 0": [0, 0, 0, 27, 86, 96, 107, 116, 121, 126, 135, 135, 147, 147, 148, 163, 164, 165, 175, 176, 179, 187, 193, 194, 204, 219, 224, 242, 243, 250, 262, 266, 283, 283, 286, 289, 300, 304, 313, 347, 380, 386, 421, 429, 436, 440, 446, 446, 448, 470, 477, 486, 489, 496, 499, 520, 530, 532, 540, 552, 561, 575, 578, 589, 611, 612, 618, 624, 653, 690, 691, 710], "ζ = 1/2*": [76, 84, 86, 94, 97, 101, 104, 106, 111, 117, 125, 129, 131, 139, 142, 149, 163, 174, 180, 180, 188, 200, 207, 209, 211, 214, 219, 226, 234, 237, 241, 253, 260, 272, 279, 283, 290, 300, 364, 369, 370, 413, 424, 428, 429, 436, 444, 451, 464, 465, 469, 475, 489, 490, 505, 519, 519, 548, 549, 553, 563, 571, 582, 586, 587, 594, 600, 601, 685, 697, 700, 702], "ζ = 1": [51, 54, 58, 64, 92, 100, 103, 114, 116, 126, 129, 132, 138, 145, 148, 158, 167, 173, 174, 175, 184, 185, 190, 201, 209, 210, 228, 234, 240, 260, 260, 273, 278, 286, 288, 293, 294, 302, 306, 345, 382, 390, 399, 426, 428, 436, 442, 446, 454, 481, 481, 487, 495, 503, 511, 517, 521, 532, 539, 545, 563, 566, 580, 607, 609, 616, 631, 640, 655, 666, 689, 692]}, "(0, 0, ζ)": {"ζ = 0": [0, 0, 0, 27, 96, 99, 107, 116, 121, 124, 133, 135, 145, 147, 149, 163, 164, 168, 170, 175, 179, 188, 193, 194, 204, 211, 219, 230, 243, 250, 262, 266, 283, 284, 286, 291, 299, 303, 315, 380, 386, 405, 421, 427, 429, 439, 446, 448, 454, 457, 484, 486, 487, 489, 499, 501, 520, 530, 532, 552, 556, 561, 575, 584, 612, 614, 624, 653, 666, 690, 691, 699], "ζ = 1/4*": [45, 50, 92, 92, 93, 101, 106, 109, 111, 113, 121, 129, 137, 138, 149, 155, 155, 164, 166, 179, 182, 189, 192, 206, 215, 219, 229, 240, 242, 243, 255, 264, 275, 278, 291, 292, 297, 305, 347, 385, 388, 404, 416, 419, 433, 433, 448, 449, 450, 460, 479, 482, 490, 490, 491, 497, 534, 540, 550, 554, 555, 565, 567, 582, 583, 605, 642, 655, 660, 690, 693, 699], "ζ = 1/2": [60, 60, 81, 81, 103, 103, 106, 106, 123, 123, 124, 124, 138, 138, 143, 143, 168, 168, 174, 174, 199, 199, 208, 208, 220, 220, 237, 237, 245, 245, 252, 252, 256, 256, 298, 298, 305, 305, 378, 378, 403, 403, 408, 408, 434, 434, 445, 445, 456, 456, 470, 470, 488, 488, 495, 495, 541, 541, 557, 557, 560, 560, 581, 581, 606, 606, 621, 621, 683, 683, 696, 696]}}, "density_of_states": {"bin_width_cm-1": 40, "percent_of_modes": [0, 3, 10, 11, 8, 8, 8, 5, 1, 4, 6, 8, 6, 6, 7, 4, 2, 4]}, "mean_frequency_cm-1": 340, "mean_frequency_by_element_cm-1": {"Zn": 177, "Sn": 211, "O": 447}, "debye_temperature_of_the_mean_frequency_K": 652, "widest_gap_cm-1": 0, "zero_point_energy_meV_per_atom": 63.2, "vibrational_free_energy_meV_per_atom": {"50 K": 63, "100 K": 61, "200 K": 52, "298 K": 34, "600 K": -56, "1000 K": -231}, "vibrational_entropy_J_per_K_mol_atoms": {"50 K": 1.3, "100 K": 5.2, "200 K": 13.5, "298 K": 20.5, "600 K": 35.6, "1000 K": 47.8}, "isochoric_heat_capacity_J_per_K_mol_atoms": {"50 K": 3.2, "100 K": 8.4, "200 K": 15.6, "298 K": 19.4, "600 K": 23.3, "1000 K": 24.3}, "isochoric_specific_heat_at_298_K_J_per_g_K": 0.428, "mean_on_site_force_constant_N_per_m": {"Zn": 154, "Sn": 411, "O": 212}, "rms_displacement_along_one_axis_at_298_K_Å": {"Zn": 0.082, "Sn": 0.058, "O": 0.083}, "rms_displacement_along_one_axis_at_0_K_Å": {"Zn": 0.043, "Sn": 0.03, "O": 0.055}, "rms_displacement_by_axis_at_298_K_Å": {"Zn": {"a": 0.086, "b": 0.08, "c": 0.08}, "Sn": {"a": 0.06, "b": 0.057, "c": 0.057}, "O": {"a": 0.089, "b": 0.079, "c": 0.081}}}, "ground_state": {"method": "r²SCAN", "program": "dft", "energy_above_hull_meV_per_atom": 55, "magnetic_order": "none"}, "notes_on_the_results": {"notes": ["The zone's boundary is listed only where a wave doubles the cell. The softest mode there has 52% of its kinetic energy on Sn, 28% on Zn and 20% on O, and moves the atoms mostly along c.", "The spectrum has no gap wider than 6 cm⁻¹."]}, "run_times": {"this_property": ["r²SCAN single point (24 atoms, 96 k-points): 43 s on 4 vCPUs (AMD EPYC).", "r²SCAN single point, 167 runs: from 10 s (24 atoms, 96 k-points) to 46 s (48 atoms, 48 k-points) on 16 vCPUs (AMD EPYC), summing to 73 min.", "r²SCAN DFPT permittivity and Born charges with their ground state (24 atoms, 75 k-points, further k-points of its own for the field's response): 4.2 min on 4 vCPUs (AMD EPYC).", "phonopy, phonon spectrum and thermal properties from given force constants (24 atoms): 7 s on 4 vCPUs (AMD EPYC).", "phonopy, phonon density of states from given force constants (24 atoms): 4 s on 4 vCPUs (AMD EPYC).", "phonopy, phonon dispersion from given force constants (24 atoms): 2 s on 4 vCPUs (AMD EPYC).", "Together these used 20 vCPU-hours."]}}